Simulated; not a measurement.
{"formula": "Co2Rh2Pt", "space_group": "C2/m", "property": "plasma frequency and Fermi velocity", "method": {"name": "r²SCAN", "program": "The DFT code and BoltzTraP2 26.3.1", "known_error": "In our tests on 28 metals, its plasma frequencies missed the measured ones by 13% in the median and were mostly too high, most of all in the magnets Fe and FeSn, at 1.7 and 2.6 times the measured."}, "notes": ["BoltzTraP2 interpolated the bands from 6298 irreducible k-points. The sums over the Fermi surface are at 300 K, without spin–orbit coupling. The plasma frequency is Drude's, unscreened. All electrons are taken to have one mean free path λ, which isn't calculated. Correlations that make electrons heavier are left out.", "These are the figures of the magnetic order that is given, and can change much with that order.", "The remaining notes are on the crystal's structure and ground state.", "r²SCAN puts the magnetic metals Cr, Fe and Co too low in energy beside many of their compounds, so one that has been made can seem unstable, most of all where that element is among its competing phases.", "The magnetic orders were compared without spin–orbit coupling, which is strong on Rh, and can change which is lowest.", "r²SCAN can give a metal moments that are too large, or that the real one lacks, and can choose the wrong order."], "values": {"plasma_frequency_eV": 4.54, "rms_fermi_velocity_1e5_m_per_s": 3.36, "resistivity_times_mean_free_path_1e-16_ohm_m2": 9.28, "lowest_plasma_frequency_eV": 4.27, "highest_plasma_frequency_eV": 4.73, "resistivity_times_mean_free_path_along_best_axis_1e-16_ohm_m2": 8.55, "resistivity_times_mean_free_path_along_worst_axis_1e-16_ohm_m2": 11.1, "spin_polarisation_of_current_percent": -22}, "structure": {"cell": {"a": 8.31, "b": 3.783, "c": 5.836, "beta": 134.02}, "sites": [["Co", "4i", 0.4036, 0, 0.2102], ["Rh", "4i", 0.1997, 0, 0.6107], ["Pt", "2a", 0, 0, 0]], "relaxed_in": "r²SCAN", "starting_structure": "a calculated one from the Alexandria database"}, "ground_state": {"method": "r²SCAN", "program": "dft", "energy_above_hull_meV_per_atom": 54, "magnetic_order": "ferromagnetic"}, "notes_on_the_results": {"notes": ["The plasma frequency is 4.73 eV at 22° from a, 4.59 along b and 4.27 at 22° from the normal to the ab plane, with a root mean square of 4.54.", "The resistivity times λ is 8.55 × 10⁻¹⁶ Ω m² at 10° from the normal to the bc plane, 8.63 along b and 11.1 at 10° from c, with a harmonic mean of 9.28.", "The mean plasma frequency is 2.83 eV for the majority spin and 3.54 eV for the minority spin, which add in squares. In these sums the two spins have 0.31 and 0.60 states per eV and atom, with root-mean-square velocities of 3.59 and 3.24 × 10⁵ m/s. With one relaxation time, the current's spin polarisation is 22%, in favour of the minority spin."]}, "run_times": {"this_property": ["r²SCAN single point with band energies, 19 runs (5 atoms, 1,296 k-points, spin-polarised): from 19 s (bands at 407 k-points) to 30 s (bands at 700 k-points) on 16 vCPUs (AMD EPYC), summing to 7.4 min.", "BoltzTraP2, band interpolation and Boltzmann transport, 3 runs (5 atoms, 13 bands): from 15 s (320 irreducible k-points) to 37 s (2,295 irreducible k-points) on 4 vCPUs (Intel Xeon), summing to 69 s.", "BoltzTraP2, band interpolation and Boltzmann transport (5 atoms, 13 bands, 6,298 irreducible k-points): 2.4 min on 32 vCPUs (AMD EPYC).", "Together these used 3.4 vCPU-hours."]}}